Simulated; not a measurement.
{"formula": "Ca5Sn2P6", "space_group": "Pbam", "property": "lattice thermal conductivity", "of": {"temperature_K": 600}, "method": {"name": "the phonons' Boltzmann equation with three-phonon, four-phonon and isotope scattering, and wave-like tunnelling between branches, on forces from r²SCAN", "program": "The DFT code, phono3py 4.13 and FourPhonon 1.3, with our own scripts for the force constants", "known_error": "In our test of r²SCAN near 300 K on 7 crystals with such strongly damped phonons, it was typically a factor of 1.4 from the measured value, and mostly too low."}, "notes": ["The crystal is taken as perfectly ordered, and any mixing of its elements on one kind of site, as in a solid solution, would usually lower the conductivity, and greatly if their masses differ widely.", "The conductivity is a mean over directions, for the perfect lattice as it is at 0 K, whether or not that survives to this temperature.", "The force constants were fitted to the forces in 54 randomly displaced supercells, with Born charges found by perturbation theory with r²SCAN.", "The strongest bonds set the cubic forces' share, which says little of a loosely held atom.", "The carriers' medians are weighted by the heat that each mode carries, and that of the free path needn't be the product of the other two. These medians follow whichever modes still carry the heat, so more scattering can raise them.", "Branches are counted from the lowest at each wavevector.", "The phonons' mesh has 195 wavevectors, and a listed mode's share of the heat is that of all its equivalent wavevectors together. The modes nearest Γ also stand for the longer waves that the mesh misses, so their shares, and those of the lowest frequencies, depend on the mesh.", "Tunnelling between branches is in the conductivity, and is left out of the shares of the heat and of the medians.", "An element's sites are numbered in the order in which the structure lists them.", "Wavevectors q are in the reciprocal axes of the conventional cell.", "The values leave out spin–orbit coupling."], "caution": "Some of these results are doubtful; see the notes after them.", "structure": {"cell": {"a": 11.155, "b": 13.83, "c": 4.024}, "sites": [["Ca", "2a", 0, 0, 0], ["Ca", "4g", 0.0724, 0.2478, 0], ["Ca", "4g", 0.1585, 0.51, 0], ["Sn", "4h", 0.1779, 0.7235, 0.5], ["P", "4g", 0.1815, 0.8373, 0], ["P", "4h", 0.0022, 0.6138, 0.5], ["P", "4h", 0.1543, 0.0989, 0.5]], "relaxed_in": "r²SCAN", "starting_structure": "a calculated one from the Alexandria database"}, "values": {"conductivity_W_per_m_K": 1.2, "conductivity_by_axis_W_per_m_K": {"a": 1.0, "b": 0.88, "c": 1.7}, "isotopically_pure_conductivity_W_per_m_K": 1.2, "conductivity_in_100_nm_grains_W_per_m_K": 1.1, "conductivity_by_axis_within_one_100_nm_grain_W_per_m_K": {"a": 0.92, "b": 0.77, "c": 1.5}, "frequency_below_which_heat_is_carried_in_100_nm_grains_cm-1": {"50%": 58, "90%": 154}, "percent_of_heat_by_the_lowest_three_branches_in_100_nm_grains": 44, "lattice_thermal_diffusivity_mm2_per_s": 0.7, "isochoric_heat_capacity_MJ_per_m3_K": 1.7, "heat_carriers": {"median_free_path_nm": 8.3, "median_speed_km_per_s": 2.6, "median_lifetime_ps": 2.7, "percent_of_heat_capacity_that_carries_half_the_heat": 0.98}, "frequency_below_which_heat_is_carried_cm-1": {"50%": 52, "90%": 146}, "percent_of_heat_by_frequency_cm-1": {"0 to 40": 29, "40 to 60": 28, "60 to 80": 15, "80 to 100": 7, "100 to 120": 5, "120 to 140": 4, "140 to 160": 3, "160 to 180": 2, "180 to 200": 2, "over 200": 5}, "percent_of_heat_by_branch": {"1": 15, "2": 23, "3": 11, "4": 5, "5": 12, "6": 3, "7 to 78": 31}, "modes_that_carry_the_most_heat": [{"branch": 2, "at": "q = (0, 1/3, 1/13)", "equivalent_wavevectors": 4, "frequency_cm-1": 36, "speed_km_per_s": 3.4, "lifetime_ps": 16, "percent_of_heat": 4.9}, {"branch": 5, "at": "q = (0, 1/3, 0)", "equivalent_wavevectors": 2, "frequency_cm-1": 46, "speed_km_per_s": 5.1, "lifetime_ps": 7.4, "percent_of_heat": 3.5}, {"branch": 3, "at": "q = (0, 0, 1/13)", "equivalent_wavevectors": 2, "frequency_cm-1": 38, "speed_km_per_s": 5.5, "lifetime_ps": 8.9, "percent_of_heat": 3.4}, {"branch": 2, "at": "q = (1/5, 1/3, 1/13)", "equivalent_wavevectors": 8, "frequency_cm-1": 40, "speed_km_per_s": 3.1, "lifetime_ps": 7.4, "percent_of_heat": 3.3}, {"branch": 2, "at": "q = (1/5, 0, 1/13)", "equivalent_wavevectors": 4, "frequency_cm-1": 31, "speed_km_per_s": 3.3, "lifetime_ps": 12, "percent_of_heat": 2.9}, {"branch": 3, "at": "q = (1/5, 0, 0)", "equivalent_wavevectors": 2, "frequency_cm-1": 33, "speed_km_per_s": 5.2, "lifetime_ps": 6.4, "percent_of_heat": 2.0}, {"branch": 1, "at": "q = (1/5, 1/3, 1/13)", "equivalent_wavevectors": 8, "frequency_cm-1": 36, "speed_km_per_s": 2.9, "lifetime_ps": 5.1, "percent_of_heat": 1.9}, {"branch": 2, "at": "q = (1/5, 1/3, 0)", "equivalent_wavevectors": 4, "frequency_cm-1": 34, "speed_km_per_s": 3.4, "lifetime_ps": 6.0, "percent_of_heat": 1.9}], "heat_capacity_weighted_anharmonic_linewidth_percent_of_frequency": 4.9, "cubic_forces_at_classical_thermal_displacements_percent_of_harmonic": 27, "four_phonon_percent_of_heat_carrying_phonons_scattering": 12, "tunnelling_percent_of_conductivity": 25}, "ground_state": {"method": "r²SCAN", "program": "dft", "energy_above_hull_meV_per_atom": 14, "magnetic_order": "none"}, "notes_on_the_results": {"notes": ["The conductivity would be 11% higher without four-phonon scattering, and 1% lower in the relaxation-time approximation.", "Our own correction for the longest sound waves, which phono3py's mesh samples poorly, gives 11% of the conductivity.", "The grains' walls are taken to scatter every phonon. The conductivity in grains includes 0.30 W/(m K) of tunnelling, which was calculated again with the walls' scattering added to the modes' widths. The values by axis within one grain include tunnelling.", "Tunnelling isn't calculated again for the mean values without four-phonon scattering and with one isotope of each element, but is held at 0.30 W/(m K).", "By the fitted force constants, the lowest optical mode at Γ is 41 cm⁻¹, moving the atoms mostly along c, with 55% of its kinetic energy on Sn, 24% on P (13% on P1) and 21% on Ca (14% on Ca2); and the lowest mode of the waves that double the cell, at q = (0, 1/2, 0), is 27 cm⁻¹, moving the atoms mostly along c, with 44% of its kinetic energy on Sn, 29% on Ca (13% on Ca2 and 11% on Ca3) and 27% on P (11% on P1). Under 40 cm⁻¹ the fit can be off by tens of cm⁻¹, and can hide a weak instability. A mode can be low because its atoms are heavy, so these shares needn't show which atom is held most loosely.", "At 600 K its phonons are strongly damped. Heat then also shifts their frequencies, which is left out, and can change the value by a third or more.", "A separate calculation of its harmonic spectrum, by frozen waves, found no imaginary mode at its own wavevectors.", "The remaining notes are on the crystal's structure and ground state.", "Another structure of this formula, one built by analogy with a form of Ca₅Sn₂As₆, in space group Pbam too but with its atoms arranged differently, lies 11 meV per atom below the crystal.", "At its size, the gap in r²SCAN is typically 20 to 40% too narrow, by our tests, and can be under half the real one."]}, "run_times": {"this_property": ["Drawing of randomly displaced supercells: 2 s on 4 vCPUs (AMD EPYC).", "r²SCAN single point, 58 runs: from 8 s (78 atoms, 4 k-points) to 2.5 min (130 atoms, 2×2×2 k-mesh) on 16 vCPUs, summing to 37 min.", "r²SCAN DFPT permittivity and Born charges with their ground state (26 atoms, 72 k-points, 280-point k-mesh for the density and further k-points of its own for the field's response): 3.0 min on 16 vCPUs (Intel Xeon).", "phono3py and FourPhonon, phonon Boltzmann transport with three-phonon scattering and randomly sampled four-phonon processes, after a fit of force constants to given forces (26 atoms, 195 three-phonon q-points): 4.5 min on 16 vCPUs (Intel Xeon).", "Together these used 12 vCPU-hours."]}}